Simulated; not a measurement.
{"formula": "MnPt2Cu6", "space_group": "C2/m", "property": "magnetic ground state among collinear orders", "method": {"name": "r²SCAN", "program": "dft", "known_error": "On metals of V to Ni other than oxides and halides in our tests, it told rightly whether a magnet has a net moment or is an antiferromagnet in 82 of 96, made strong magnets' net moments 14% too large on average, and gave moments to 13 of 22 that have no magnetic order. Its competing phases and elements may have used any of our builds. Put on one zero, their energies agreed within 0.13 meV per atom in nine of ten, but about one magnetic run in fifty ended in another state."}, "notes": ["The moments are spins alone, and a site's is that within a sphere whose radius is about 0.4 of its atom's shortest bond.", "A label such as Cu1 counts that element's sites, in the structure's order.", "The values with spin–orbit coupling rest on a further run, with no atom moved and the spins started along c. All the others leave it out.", "Plain r²SCAN's moments in the antiferromagnetic metals that we tested were about right where the measured ones are large, but 1 to 2 μB too high where those are about 2 μB or less. Plain r²SCAN also gives moments, small or large, to many metals that have no magnetic order."], "caution": "Some of these results are doubtful; see the notes after them.", "structure": {"cell": {"a": 11.077, "b": 3.67, "c": 5.919, "beta": 108.1}, "sites": [["Mn", "2a", 0, 0, 0], ["Pt", "4i", 0.4441, 0, 0.6726], ["Cu", "4i", 0.1172, 0, 0.6713], ["Cu", "4i", 0.2259, 0, 0.3324], ["Cu", "4i", 0.3266, 0, 0.9992]], "relaxed_in": "r²SCAN", "starting_structure": "a calculated one from the Alexandria database"}, "values": {"magnetic_order": "antiferromagnetic", "kind_of_order_is_decided_in_this_method": true, "net_moment_μB_per_formula_unit": 0.0, "site_moments_μB": {"Mn": [3.89, -3.89], "Pt": [0.08, -0.08], "Cu1": [0.03, -0.03], "Cu2": [0.03, -0.03], "Cu3": [0.04, -0.04]}, "with_spin_orbit": {"sizes_of_spin_moments_μB": {"Mn": 3.87}}, "without_it_on_the_same_k_points": {"sizes_of_spin_moments_μB": {"Mn": 3.89}}, "list_of_orders": [{"order": "the ground state's order (spins opposed in none of the Mn–Mn pairs at 3.67 Å, all at 5.84 Å and all at 5.92 Å)", "energy_meV_per_magnetic_atom": -40}, {"order": "spins opposed in none of the Mn–Mn pairs at 3.67 Å, none at 5.84 Å and all at 5.92 Å", "energy_meV_per_magnetic_atom": -29}, {"order": "spins opposed in half of the Mn–Mn pairs at 3.67 Å, 1/4 at 5.84 Å and none at 5.92 Å", "energy_meV_per_magnetic_atom": -1.3}, {"order": "parallel spins", "energy_meV_per_magnetic_atom": 0}, {"order": "spins opposed in all of the Mn–Mn pairs at 3.67 Å, half at 5.84 Å and none at 5.92 Å", "energy_meV_per_magnetic_atom": 36}]}, "ground_state": {"method": "r²SCAN", "program": "dft", "energy_above_hull_meV_per_atom": 47}, "notes_on_the_results": {"notes": ["By their coarse meshes of k-points, the list's energies can be several meV off.", "Spins are parallel out to 3.67 Å, and opposed in all of the Mn–Mn pairs at 5.83 Å and in all at 5.92 Å.", "This is the lowest state found from seven collinear starts. The list's distances and energies, per Mn, are from rougher runs with fewer k-points, on the structure relaxed from parallel spins. With the two compared states relaxed and with the full k-points, this state lies 46 meV per Mn below parallel spins. The list leaves out further states, from +12.4 up."]}}